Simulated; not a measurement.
{"formula": "Cu2NiGeO4", "space_group": "P2/m", "property": "orbital make-up of the electronic states", "method": {"name": "r²SCAN+U (U = 2.4 eV on Ni), with Löwdin's projections of the states", "program": "our DFT code", "known_error": "In our tests on eleven compounds of Cr to Ni, VASP's U, which acts on other orbitals than our DFT code's, gave the d states 1 to 9 points more of the valence edge, in one made the lowest empty state another band's, and moved the d states' centre up by up to 0.4 eV and the anion's p down by up to 0.6 in the five where those were compared, while another choice of orbitals often changes a share by 10 to 60% of itself."}, "notes": ["Our DFT code projects the states on free atoms' orbitals, made orthogonal by Löwdin's method, and our own script averages over energy, so counts and shares are approximate.", "A shell's centre is the mean energy of the middle 80% of its filled states, over all its element's atoms, and its marks are the means around their 10% and 90% points. Its count includes its share of the bonds, so a formally empty shell has one too.", "What a shell has below the lowest energy that is counted, as in the 2s bands of N, O and F, is left out, so its count can be short.", "Energies are from the valence-band top, and states are counted down to −12 eV, or −17 for Ge 4s. A shell may have gaps between its marks, so its centre is a mean and needn't be a level. Weight in a distant band can pull a mark far out, and the centre too.", "The U lowers the filled states of the shell that it acts on and raises the empty ones, so these figures depend on its size.", "The shares of the highest filled and the lowest empty state are means over any states that are degenerate with them. Those within 0.3 eV can differ, since a flatter band nearby can outweigh that state.", "The remaining notes are on the crystal's structure and ground state.", "r²SCAN binds monovalent Cu in oxides too weakly against divalent Cu and the metal, by about 0.1 eV for each Cu atom in our test against measurement. So it makes Cu₂O unstable against CuO and Cu, though the real one is stable.", "In our tests on oxides of divalent Mn or Ni, the gap in r²SCAN with a U was mostly too narrow, by up to 1.8 eV.", "r²SCAN+U can choose the wrong magnetic order, or give one to a crystal that really has none."], "caution": "Some of these results are doubtful; see the notes after them.", "structure": {"cell": {"a": 5.168, "b": 2.938, "c": 5.985, "beta": 108.31}, "sites": [["Cu", "1a", 0, 0, 0], ["Cu", "1e", 0.5, 0.5, 0], ["Ni", "1f", 0, 0.5, 0.5], ["Ge", "1g", 0.5, 0, 0.5], ["O", "2m", 0.1328, 0, 0.3251], ["O", "2n", 0.4137, 0.5, 0.6767]], "relaxed_in": "r²SCAN+U (U = 2.4 eV on Ni)", "starting_structure": "a guess, made by putting other elements into another crystal's structure, and relaxing or resizing it with learned potentials"}, "values": {"filled_shells": {"Cu 3d": {"electrons_per_atom": 9.6, "centre_eV": -1.74, "lower_mark_eV": -3.5, "upper_mark_eV": -0.8}, "Ni 3d": {"electrons_per_atom": 8.2, "centre_eV": -3.63, "lower_mark_eV": -6.5, "upper_mark_eV": -2.1}, "Ge 4s": {"electrons_per_atom": 0.6, "centre_eV": -9.59, "lower_mark_eV": -10.4, "upper_mark_eV": -4.9}, "Ge 4p": {"electrons_per_atom": 0.9, "centre_eV": -6.93, "lower_mark_eV": -8.1, "upper_mark_eV": -3.7}, "O 2p": {"electrons_per_atom": 5.1, "centre_eV": -5.16, "lower_mark_eV": -8.2, "upper_mark_eV": -2.0}}, "shares_within_0.3_eV_of_the_valence_band_top_percent": {"Cu 3d": 71, "O 2p": 16, "Ni 3d": 2, "the rest": 11}, "shares_within_0.3_eV_of_the_conduction_band_bottom_percent": {"Cu 3d": 27, "Ge 4s": 12, "O 2p": 9, "Ni 3d": 1, "the rest": 50}, "shares_of_the_highest_filled_state_percent": {"Cu 3d": 70, "O 2p": 17, "Ni 3d": 3, "the rest": 10}, "shares_of_the_lowest_empty_state_percent": {"Cu 3d": 30, "Ge 4s": 12, "O 2p": 6, "Ni 3d": 1, "the rest": 51}}, "ground_state": {"method": "r²SCAN+U", "program": "our DFT code", "energy_above_hull_meV_per_atom": 6, "magnetic_order": "antiferromagnetic"}, "notes_on_the_results": {"notes": ["The rest of the states lies in shells that aren't named, such as most elements' outer s, or in no orbital, as between the atoms. At the conduction-band bottom it is so large that the named shells are a poor description. Most metals' empty p shells aren't projected on, so their neighbours' counts and shares take in part of that weight."]}, "run_times": {"this_property": ["Our DFT code, r²SCAN+U single point with density of states (16 atoms, 108 k-points, 1,197-point k-mesh for the density of states, spin-polarised): 42 s on 16 vCPUs (AMD EPYC)."]}}